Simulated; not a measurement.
{"formula": "BaCa2WN4", "space_group": "Pmn2_1", "property": "effective masses", "method": {"name": "r²SCAN without spin–orbit coupling or phonons, as the bare bands' conductivity masses, averaged over each edge's carriers at 300 K", "program": "The DFT code and BoltzTraP2 26.3.1", "known_error": "In our tests against HSE06 with spin–orbit coupling, r²SCAN's mean masses were 8% off for the electrons of 12 semiconductors and 13% off for the holes of nine, which were mostly too light."}, "notes": ["A carrier's mass is the harmonic mean over directions.", "The distance to the next band is the least at one k-point, among the states within 0.1 eV of the edge.", "Coordinates of k are in the reciprocal axes of the conventional cell.", "The remaining notes are on the crystal's structure and ground state.", "The gap in r²SCAN is typically 20 to 30% too narrow, by our tests."], "structure": {"cell": {"a": 7.958, "b": 6.322, "c": 5.859}, "sites": [["Ba", "2a", 0, 0.1558, 0], ["Ca", "4b", 0.2452, 0.3281, 0.4891], ["W", "2a", 0, 0.8058, 0.4744], ["N", "2a", 0, 0.102, 0.5149], ["N", "2a", 0, 0.766, 0.1588], ["N", "4b", 0.195, 0.6808, 0.5943]], "relaxed_in": "r²SCAN", "starting_structure": "a calculated one from the Alexandria database"}, "values": {"electron_mass_mₑ": 1.4, "electron_masses_by_direction_mₑ": {"along c": 1.0, "along a": 1.5, "along b": 2.0}, "electron_density_of_states_mass_mₑ": 1.7, "effective_density_of_conduction_states_at_300_K_per_cm3": 5.4e+19, "conduction_bottom_at": "Γ", "distance_to_the_next_conduction_band_eV": 0.04, "hole_mass_mₑ": 2.1, "hole_masses_by_direction_mₑ": {"along a": 0.89, "along c": 4.4, "along b": 9.9}, "hole_density_of_states_mass_mₑ": 3.9, "effective_density_of_valence_states_at_300_K_per_cm3": 1.9e+20, "valence_top_at": "zone-boundary point k = (0, 0.5, 0)", "distance_to_the_next_valence_band_eV": 0.0}, "ground_state": {"method": "r²SCAN", "program": "dft", "energy_above_hull_meV_per_atom": 44, "magnetic_order": "none"}, "notes_on_the_results": {"notes": ["The remaining notes are on the crystal's structure and ground state.", "The crystal lies 44 meV per atom above another structure of this formula, one from the Materials Project in space group Pbca."]}, "run_times": {"this_property": ["r²SCAN single point with band energies, 5 runs (16 atoms, 36 k-points): from 10 s (bands at 45 k-points) to 28 s (bands at 320 k-points) on 16 vCPUs (AMD EPYC), summing to 1.9 min.", "r²SCAN single point with band energies, 2 runs (16 atoms, 36 k-points): 13 s (bands at 1 k-point) and 18 s (bands at 14 k-points) on 4 vCPUs (AMD EPYC).", "BoltzTraP2, band interpolation and Boltzmann transport (16 atoms, 8 bands, 505 irreducible k-points): 15 s on 4 vCPUs (Intel Xeon).", "Together these used 33 vCPU-minutes."]}}